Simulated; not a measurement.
{"series": "The Au–Cd system: Hall coefficients", "what_changes": "the structure, and the share of Cd where the formulas differ", "about": "These values are gathered from the members' own records, and the series may have further members that aren't given here. A pair of members is compared in the methods that have both. The methods disagree on it if two put it in opposite orders, each by more than any stated margin, and it's otherwise too close to tell if one is within that margin. Signs are counted likewise. A percentage is null where the mean size is within the margin. Agreement between methods doesn't show that they're right.", "quantities": [{"quantity": "the mean weak-field Hall coefficient at 295 K, for equal mean free paths, in 1e-10 m³/C", "methods_and_checks": ["Plane-wave PAW DFT, on perfect crystals at zero pressure, some of which may really be disordered, or stable only at another pressure or temperature. The main method is r²SCAN. Every method takes the main one's 0 K lattice. The transport is semiclassical, and the scattering isn't calculated: all states are assumed to have equal paths. The mean is a third of the Hall tensor's trace, and is negative for electrons. Our Hall coefficients missed their lab check, which was fixed beforehand for equal paths. In 15 nonmagnetic compounds at room temperature, two of them silicides and none an aluminide, the main method's differed from the measured ones by a median 59%, with one sign wrong, and 5 of 14 elements' signs were wrong too. For equal times the compounds' differed by 57%, with no sign wrong. With the phonons' own scattering they differed by 39%, with no sign wrong, in the 14 that gave a value. Most of the measurements are of films or were read off figures, and three doubtful ones were left out. Other studies of three of our worst misses, which we looked for only afterwards, differ from those used by up to tenfold and lie nearer to ours, so these figures may overstate our errors up to twofold."], "members": [{"member": "Au3Cd (Pm-3m)", "r²SCAN": -0.644, "PBEsol": -0.751, "LAK": -0.516, "HSE06": -0.582, "r²SCAN with spin–orbit coupling": -0.562}, {"member": "AuCd (Pm-3m)", "note": "Its lattice has imaginary harmonic phonons at 295 K in r²SCAN, PBEsol and RPBE, of up to 3.2i meV. Whether the real crystal keeps this structure wasn't calculated. The mean Hall coefficient's sign depends on the scattering: r²SCAN's for equal paths is the opposite of that for equal times, and so may be wrong.", "r²SCAN": 0.412, "PBEsol": 0.421, "LAK": 0.397, "HSE06": 0.475, "r²SCAN with spin–orbit coupling": 0.392}, {"member": "AuCd (Pmma)", "note": "The mean Hall coefficient's sign depends on the scattering: r²SCAN's for equal paths is the opposite of that for equal times and the phonons' own scattering in r²SCAN, PBEsol and RPBE, and so may be wrong.", "r²SCAN": 0.243, "PBEsol": 0.288, "LAK": 0.19, "HSE06": 0.432, "r²SCAN with spin–orbit coupling": 0.226}, {"member": "Au3Cd5 (I4/mcm)", "r²SCAN": -5.53, "PBEsol": -5.13, "LAK": -5.97, "HSE06": -5.07, "r²SCAN with spin–orbit coupling": -5.61}, {"member": "AuCd3 (P6_3cm)", "note": "In HSE06 the program warned of a possible lower state, with a gap or unpaired spins, though true metals can get that warning too. None was searched for. In r²SCAN its bands' parts of the mean Hall coefficient for equal paths nearly cancel, so unequal scattering could change even its sign. In r²SCAN with spin–orbit coupling the run for a better Hall tensor at 295 K gave no value, so it's that of the program's orbits, and may be 10% off or much more.", "r²SCAN": 1.4, "PBEsol": 1.09, "LAK": 1.36, "HSE06": 1.22, "r²SCAN with spin–orbit coupling": 1.18}], "agreement": {"margin": 0.05, "all methods": {"on_each_member's_sign": {"agree": 5, "disagree": 0}, "on_each_pair's_order": {"agree": 9, "disagree": 0, "too_close_to_tell": 1}}, "PBEsol against r²SCAN": {"on_each_member's_sign": {"agree": 5, "disagree": 0}, "on_each_pair's_order": {"agree": 10, "disagree": 0}, "mean_difference": 0.0074, "mean_absolute_difference_as_percent_of_the_mean_size": 10.6, "mean_absolute_difference_in_changes_between_members_as_percent_of_their_mean_size": 10.5}, "LAK against r²SCAN": {"on_each_member's_sign": {"agree": 5, "disagree": 0}, "on_each_pair's_order": {"agree": 10, "disagree": 0}, "mean_difference": -0.084, "mean_absolute_difference_as_percent_of_the_mean_size": 8.2, "mean_absolute_difference_in_changes_between_members_as_percent_of_their_mean_size": 7.9}, "HSE06 against r²SCAN": {"on_each_member's_sign": {"agree": 5, "disagree": 0}, "on_each_pair's_order": {"agree": 9, "disagree": 0, "too_close_to_tell": 1}, "mean_difference": 0.119, "mean_absolute_difference_as_percent_of_the_mean_size": 11.6, "mean_absolute_difference_in_changes_between_members_as_percent_of_their_mean_size": 9.4}, "r²SCAN with spin–orbit coupling against r²SCAN": {"on_each_member's_sign": {"agree": 5, "disagree": 0}, "on_each_pair's_order": {"agree": 10, "disagree": 0}, "mean_difference": -0.051, "mean_absolute_difference_as_percent_of_the_mean_size": 5.1, "mean_absolute_difference_in_changes_between_members_as_percent_of_their_mean_size": 4.5}}}, {"quantity": "the mean weak-field Hall coefficient at 295 K, for equal relaxation times, in 1e-10 m³/C", "methods_and_checks": ["Plane-wave PAW DFT, on perfect crystals at zero pressure, some of which may really be disordered, or stable only at another pressure or temperature. The main method is r²SCAN. Every method takes the main one's 0 K lattice. The transport is semiclassical, and the scattering isn't calculated: all states are assumed to have equal times. The mean is a third of the Hall tensor's trace, and is negative for electrons. Our Hall coefficients missed their lab check, which was fixed beforehand for equal paths. In 15 nonmagnetic compounds at room temperature, two of them silicides and none an aluminide, the main method's differed from the measured ones by a median 59%, with one sign wrong, and 5 of 14 elements' signs were wrong too. For equal times the compounds' differed by 57%, with no sign wrong. With the phonons' own scattering they differed by 39%, with no sign wrong, in the 14 that gave a value. Most of the measurements are of films or were read off figures, and three doubtful ones were left out. Other studies of three of our worst misses, which we looked for only afterwards, differ from those used by up to tenfold and lie nearer to ours, so these figures may overstate our errors up to twofold."], "members": [{"member": "Au3Cd (Pm-3m)", "r²SCAN": -0.366, "PBEsol": -0.351, "LAK": -0.378, "HSE06": -0.37, "r²SCAN with spin–orbit coupling": -0.26}, {"member": "AuCd (Pm-3m)", "note": "Its lattice has imaginary harmonic phonons at 295 K in r²SCAN, PBEsol and RPBE, of up to 3.2i meV. Whether the real crystal keeps this structure wasn't calculated. The mean Hall coefficient's sign depends on the scattering: r²SCAN's for equal paths is the opposite of that for equal times, and so may be wrong.", "r²SCAN": -0.064, "PBEsol": -0.023, "LAK": -0.116, "HSE06": 0.001, "r²SCAN with spin–orbit coupling": -0.086}, {"member": "AuCd (Pmma)", "note": "The mean Hall coefficient's sign depends on the scattering: r²SCAN's for equal paths is the opposite of that for equal times and the phonons' own scattering in r²SCAN, PBEsol and RPBE, and so may be wrong.", "r²SCAN": -0.12, "PBEsol": -0.033, "LAK": -0.208, "HSE06": -0.01, "r²SCAN with spin–orbit coupling": -0.121}, {"member": "Au3Cd5 (I4/mcm)", "r²SCAN": -5.42, "PBEsol": -5.43, "LAK": -5.32, "HSE06": -5.62, "r²SCAN with spin–orbit coupling": -5.56}, {"member": "AuCd3 (P6_3cm)", "note": "In HSE06 the program warned of a possible lower state, with a gap or unpaired spins, though true metals can get that warning too. None was searched for. In r²SCAN its bands' parts of the mean Hall coefficient for equal paths nearly cancel, so unequal scattering could change even its sign. In r²SCAN with spin–orbit coupling the run for a better Hall tensor at 295 K gave no value, so it's that of the program's orbits, and may be 10% off or much more.", "r²SCAN": 1.47, "PBEsol": 1.3, "LAK": 1.46, "HSE06": 1.21, "r²SCAN with spin–orbit coupling": 1.18}], "agreement": {"margin": 0.05, "all methods": {"on_each_member's_sign": {"agree": 3, "disagree": 0, "too_close_to_tell": 2}, "on_each_pair's_order": {"agree": 9, "disagree": 0, "too_close_to_tell": 1}}, "PBEsol against r²SCAN": {"on_each_member's_sign": {"agree": 3, "disagree": 0, "too_close_to_tell": 2}, "on_each_pair's_order": {"agree": 9, "disagree": 0, "too_close_to_tell": 1}, "mean_difference": -0.0074, "mean_absolute_difference_as_percent_of_the_mean_size": 4.3, "mean_absolute_difference_in_changes_between_members_as_percent_of_their_mean_size": 4.0}, "LAK against r²SCAN": {"on_each_member's_sign": {"agree": 5, "disagree": 0}, "on_each_pair's_order": {"agree": 10, "disagree": 0}, "mean_difference": -0.0124, "mean_absolute_difference_as_percent_of_the_mean_size": 3.5, "mean_absolute_difference_in_changes_between_members_as_percent_of_their_mean_size": 3.0}, "HSE06 against r²SCAN": {"on_each_member's_sign": {"agree": 3, "disagree": 0, "too_close_to_tell": 2}, "on_each_pair's_order": {"agree": 9, "disagree": 0, "too_close_to_tell": 1}, "mean_difference": -0.0578, "mean_absolute_difference_as_percent_of_the_mean_size": 8.6, "mean_absolute_difference_in_changes_between_members_as_percent_of_their_mean_size": 7.1}, "r²SCAN with spin–orbit coupling against r²SCAN": {"on_each_member's_sign": {"agree": 5, "disagree": 0}, "on_each_pair's_order": {"agree": 9, "disagree": 0, "too_close_to_tell": 1}, "mean_difference": -0.0694, "mean_absolute_difference_as_percent_of_the_mean_size": 7.5, "mean_absolute_difference_in_changes_between_members_as_percent_of_their_mean_size": 6.6}}}, {"quantity": "the mean weak-field Hall coefficient at 295 K, for the phonons' own scattering, in 1e-10 m³/C", "methods_and_checks": ["Plane-wave PAW DFT, on perfect crystals at zero pressure, some of which may really be disordered, or stable only at another pressure or temperature. The main method is r²SCAN. The linearised Boltzmann equation was solved at 295 K, at each functional's own 0 K lattice and without spin–orbit coupling, with harmonic phonons and their couplings from density-functional perturbation theory. It leaves out thermal expansion, anharmonicity, defects and all other scattering. The mean is a third of the Hall tensor's trace, and is negative for electrons. Our Hall coefficients missed their lab check, which was fixed beforehand for equal paths. In 15 nonmagnetic compounds at room temperature, two of them silicides and none an aluminide, the main method's differed from the measured ones by a median 59%, with one sign wrong, and 5 of 14 elements' signs were wrong too. For equal times the compounds' differed by 57%, with no sign wrong. With the phonons' own scattering they differed by 39%, with no sign wrong, in the 14 that gave a value. Most of the measurements are of films or were read off figures, and three doubtful ones were left out. Other studies of three of our worst misses, which we looked for only afterwards, differ from those used by up to tenfold and lie nearer to ours, so these figures may overstate our errors up to twofold."], "members": [{"member": "Au3Cd (Pm-3m)", "r²SCAN": -0.497, "PBEsol": -0.567, "RPBE": -0.555}, {"member": "AuCd (Pm-3m)", "note": "Its lattice has imaginary harmonic phonons at 295 K in r²SCAN, PBEsol and RPBE, of up to 3.2i meV. Whether the real crystal keeps this structure wasn't calculated. There's no value in r²SCAN, PBEsol and RPBE."}, {"member": "AuCd (Pmma)", "note": "In RPBE the program puts the Hall tensor's numerical error at over 5%.", "r²SCAN": -0.118, "PBEsol": -0.11, "RPBE": -0.111}], "agreement": {"margin": 0.05, "all methods": {"on_each_member's_sign": {"agree": 2, "disagree": 0}, "on_each_pair's_order": {"agree": 1, "disagree": 0}}, "PBEsol against r²SCAN": {"on_each_member's_sign": {"agree": 2, "disagree": 0}, "on_each_pair's_order": {"agree": 1, "disagree": 0}, "mean_difference": -0.031, "mean_absolute_difference_as_percent_of_the_mean_size": 12.7, "mean_absolute_difference_in_changes_between_members_as_percent_of_their_mean_size": 20.6}, "RPBE against r²SCAN": {"on_each_member's_sign": {"agree": 2, "disagree": 0}, "on_each_pair's_order": {"agree": 1, "disagree": 0}, "mean_difference": -0.0255, "mean_absolute_difference_as_percent_of_the_mean_size": 10.6, "mean_absolute_difference_in_changes_between_members_as_percent_of_their_mean_size": 17.2}}}, {"quantity": "the transverse magnetoresistance at 295 K, in 10 T and for a path of 10 nm, in %", "methods_and_checks": ["Plane-wave PAW DFT, on perfect crystals at zero pressure, some of which may really be disordered, or stable only at another pressure or temperature. The main method is r²SCAN. Every method takes the main one's 0 K lattice. The transport is semiclassical, and the scattering isn't calculated: all states are assumed to have equal paths. It's a mean over three axes at right angles, and has no lab check."], "members": [{"member": "Au3Cd (Pm-3m)", "r²SCAN": 2.4, "PBEsol": 2.3, "LAK": 2.6, "HSE06": 2.3, "r²SCAN with spin–orbit coupling": 2.1}, {"member": "AuCd (Pm-3m)", "note": "Its lattice has imaginary harmonic phonons at 295 K in r²SCAN, PBEsol and RPBE, of up to 3.2i meV. Whether the real crystal keeps this structure wasn't calculated.", "r²SCAN": 0.44, "PBEsol": 0.43, "LAK": 0.45, "HSE06": 0.42, "r²SCAN with spin–orbit coupling": 0.4}, {"member": "AuCd (Pmma)", "r²SCAN": 1.5, "PBEsol": 1.5, "LAK": 1.4, "HSE06": 1.5, "r²SCAN with spin–orbit coupling": 1.5}, {"member": "Au3Cd5 (I4/mcm)", "r²SCAN": 4.2, "PBEsol": 4.3, "LAK": 4.3, "HSE06": 3.8, "r²SCAN with spin–orbit coupling": 3.7}, {"member": "AuCd3 (P6_3cm)", "note": "In HSE06 the program warned of a possible lower state, with a gap or unpaired spins, though true metals can get that warning too. None was searched for.", "r²SCAN": 9.8, "PBEsol": 10.0, "LAK": 9.8, "HSE06": 9.2, "r²SCAN with spin–orbit coupling": 8.9}], "agreement": {"margin": 0.01, "all methods": {"on_each_member's_sign": {"agree": 5, "disagree": 0}, "on_each_pair's_order": {"agree": 10, "disagree": 0}}, "PBEsol against r²SCAN": {"on_each_member's_sign": {"agree": 5, "disagree": 0}, "on_each_pair's_order": {"agree": 10, "disagree": 0}, "mean_difference": 0.038, "mean_absolute_difference_as_percent_of_the_mean_size": 2.2, "mean_absolute_difference_in_changes_between_members_as_percent_of_their_mean_size": 3.3}, "LAK against r²SCAN": {"on_each_member's_sign": {"agree": 5, "disagree": 0}, "on_each_pair's_order": {"agree": 10, "disagree": 0}, "mean_difference": 0.042, "mean_absolute_difference_as_percent_of_the_mean_size": 2.2, "mean_absolute_difference_in_changes_between_members_as_percent_of_their_mean_size": 3.3}, "HSE06 against r²SCAN": {"on_each_member's_sign": {"agree": 5, "disagree": 0}, "on_each_pair's_order": {"agree": 10, "disagree": 0}, "mean_difference": -0.224, "mean_absolute_difference_as_percent_of_the_mean_size": 6.1, "mean_absolute_difference_in_changes_between_members_as_percent_of_their_mean_size": 7.4}, "r²SCAN with spin–orbit coupling against r²SCAN": {"on_each_member's_sign": {"agree": 5, "disagree": 0}, "on_each_pair's_order": {"agree": 10, "disagree": 0}, "mean_difference": -0.348, "mean_absolute_difference_as_percent_of_the_mean_size": 9.5, "mean_absolute_difference_in_changes_between_members_as_percent_of_their_mean_size": 10.6}}}]}